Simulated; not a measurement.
{"subject": "Diffusion of Ag in place of Ru, with one Ru vacancy, along the Σ3 (112)[1-10] symmetric tilt boundary of RuAl (CsCl type)", "series": ["Vacancies, alone or with a guest, diffusing along the Σ3 (112)[1-10] symmetric tilt boundary of RuAl (CsCl type), in which the moving element changes", "Diffusion of Ag in place of Ru, with one Ru vacancy, along grain boundaries of RuAl (CsCl type), in which the boundary changes"], "method": "Plane-wave PAW r²SCAN, at a cutoff of 450 eV, with no spin–orbit coupling, zero-point energy, tunnelling or entropy. The periodic cell has 176 sites and one defect, 9.9 Å from its images. Its size is fixed, as are the atoms at its second boundary, 13.5 Å away. The perfect crystal's cell has 128 sites, and meshes that are about as dense. The perfect crystal's lowest form was also relaxed in r²SCAN in a cell of 432 sites. That changes its lowest energy by -0.14 eV in r²SCAN, and the segregation energies count from there. PBEsol and RPBE take r²SCAN's change. The perfect crystal's barriers are still the smaller cell's. A learned potential proposed the defect's forms and the hops between them, some of several atoms at once, within about 4.5 Å of the boundary. An optimiser of ours then relaxed on r²SCAN's forces the forms that might be lowest, and the forms and saddles of the lowest routes, aiming at 0.03 eV/Å, on 4 k-points and with a Gaussian smearing of 0.25 eV. Those runs had no spin. It passed by those of the host's hops that the potential, corrected by the case's DFT results, put about 0.3 eV or more under their route's top. Hops in which atoms pass from site to site in a ring round the cell, or that take an antisite about half its width from the rest of the defect, were left out. Each relaxed hop was traced from end to end, in steps that move no atom by more than about 1 Å, so a short one may have no points but its ends and its top. No frequencies were calculated. Each energy is a single point on 24 k-points, with a search for lower electronic states, extrapolated from a smearing of 0.15 eV. There the program solves a few k-points and interpolates to the rest, and the search's trials take a coarser mesh. The other methods are such single points on r²SCAN's deciding structures, on 24 k-points, scaled to their own volume of RuAl: PBEsol (360 eV, lengths × 0.9975) and RPBE (360 eV, lengths × 1.0131). Lengths, charges and moments are r²SCAN's. A route is a chain of hops that carries Ag on without end, at least partly along the named direction, and its migration barrier is its highest point over that defect's lowest form. A guest and its vacancy or extra atom travel together, within about half the cell's width, so routes on which they part are left out. Of the host's atoms only Ru was sent from site to site, so forms and routes with antisites weren't sought, though any that turned up count. They could raise or lower the barrier. Each migration barrier counts from the lowest state in its own cell, so where the boundary binds the mover it can have a higher one than the crystal and still carry more.", "known_errors": "In random cases without a gap, a second search, twice as hard and on another potential, changed the easiest direction's value by 0.03 eV on average (2% of the mean value), and by over 0.1 eV in 4 of 32, and the other direction's by 0.02 eV on average (1% of the mean value), and by over 0.1 eV in 3 of 32. In tests, mostly of metals' grain boundaries, a new search in a cell of about twice the area changed the easiest direction's value by 0.15 eV on average (8% of the mean value), and by over 0.1 eV in 7 of 12, and the other direction's by 0.13 eV on average (6% of the mean value), and by over 0.1 eV in 3 of 11. One ordered boundary or interface at 0 K isn't a real one, which is more disordered and has many routes. ", "lab_check": "Too few measurements could be compared to pass or fail our migration barriers in conducting compounds. The mean error of r²SCAN was 1.56 eV for 3 loosely measured activation energies of guests in films of TiN (205% of their size, with all of ours too high). Such measurements disagree widely, and a film may have open gaps between its grains.", "clean_boundary": {"method": "r²SCAN", "crystal": "CsCl type", "sigma": 3, "disorientation_deg": 60.0, "energy_J_m2": 0.633, "excess_volume_A": 0.14, "work_of_separation_J_m2": 4.86, "roomiest_hole_radius_A": 1.87, "roomiest_hole_radius_in_the_bulk_A": 1.67, "repeat_in_coincidence_cells": 1, "found_by": "A search of 1,492 trials on interatomic potentials, ranked by the learned PET-MAD, varied the grains' slide, the boundary's number of atoms and its repeat, at the crystal's composition. r²SCAN relaxed the lowest candidates, and this is the lowest of those that ended soundly, or the simplest that ties with it."}, "doubts": ["Some of these results are doubtful; see the notes after them."], "in_the_perfect_crystal": [{"defect": "Ag in place of Ru, with one Ru vacancy", "searched": {"PET-MAD": {"starts": 20, "forms": 8, "paths": 9}, "r²SCAN": {"forms": 6, "paths": 4, "further_tops_looked_at": 1}}, "forms": [{"form": "A", "Ag": {"neighbours_A": {"Al": [2.7, 2.7, 2.7, 2.7, 2.7, 2.7, 2.7, 2.7], "Ru": [2.92, 2.92, 2.92, 2.92, 2.96]}, "next_atom_beyond_those_A": 4.21, "Voronoi_volume_A3": 14.8, "from_the_nearest_Ru_site_A": 0.0, "Bader_charge_e": -1.04}, "emptiest_Ru_site_before_it_was_emptied": {"neighbours_A": {"Al": [2.58, 2.58, 2.58, 2.58, 2.58, 2.58, 2.58, 2.58], "Ru": [2.98, 2.98, 2.98, 2.98, 2.98, 2.98]}, "next_atom_beyond_those_A": 4.22, "Voronoi_volume_A3": 13.3}, "nearest_atom_to_that_site_now_A": 2.61, "Ag_to_that_A": 2.98, "over_the_lowest_form_eV": {"r²SCAN": 0.0}}, {"form": "B", "Ag": {"neighbours_A": {"Al": [2.69, 2.69, 2.69, 2.69, 2.69, 2.7, 2.7, 2.7], "Ru": [2.93, 2.93, 2.94, 2.94, 2.94, 2.94]}, "next_atom_beyond_those_A": 4.22, "Voronoi_volume_A3": 14.4, "from_the_nearest_Ru_site_A": 0.0, "Bader_charge_e": -0.95}, "emptiest_Ru_site_before_it_was_emptied": {"neighbours_A": {"Al": [2.58, 2.58, 2.58, 2.58, 2.58, 2.58, 2.58, 2.58], "Ru": [2.98, 2.98, 2.98, 2.98, 2.98, 2.98]}, "next_atom_beyond_those_A": 4.22, "Voronoi_volume_A3": 13.3}, "nearest_atom_to_that_site_now_A": 2.58, "Ag_to_that_A": 5.97, "over_the_lowest_form_eV": {"r²SCAN": 0.08}}, {"form": "C", "Ag": {"neighbours_A": {"Al": [2.69, 2.69, 2.69, 2.69, 2.69, 2.69, 2.7, 2.7], "Ru": [2.93, 2.93, 2.94, 2.94, 2.95, 2.95]}, "next_atom_beyond_those_A": 4.22, "Voronoi_volume_A3": 14.4, "from_the_nearest_Ru_site_A": 0.0, "Bader_charge_e": -0.98}, "emptiest_Ru_site_before_it_was_emptied": {"neighbours_A": {"Al": [2.58, 2.58, 2.58, 2.58, 2.58, 2.58, 2.58, 2.58], "Ru": [2.98, 2.98, 2.98, 2.98, 2.98, 2.98]}, "next_atom_beyond_those_A": 4.22, "Voronoi_volume_A3": 13.3}, "nearest_atom_to_that_site_now_A": 2.55, "Ag_to_that_A": 4.22, "over_the_lowest_form_eV": {"r²SCAN": 0.12}}], "main_hops": [{"hop": 1, "between_forms": ["A", "A"], "atoms_that_move_A": [["Ag", 2.98]], "Ag_at_the_top": {"neighbours_A": {"Al": [2.45, 2.45, 2.45, 2.45]}, "next_atom_beyond_those_A": 3.28, "Voronoi_volume_A3": 18.6, "Bader_charge_e": -0.91}, "top_over_its_two_ends_eV": {"r²SCAN": [1.57, 1.57]}, "top_over_the_lowest_form_eV": {"r²SCAN": 1.57}}, {"hop": 2, "between_forms": ["one that isn't listed", "C"], "atoms_that_move_A": [["Ru", 2.95]], "Ru_at_the_top": {"neighbours_A": {"Al": [2.38, 2.38, 2.38, 2.38]}, "next_atom_beyond_those_A": 3.28, "Voronoi_volume_A3": 17.6, "Bader_charge_e": -1.57}, "top_over_the_lowest_form_eV": {"r²SCAN": 2.17}}, {"hop": 3, "between_forms": ["A", "C"], "atoms_that_move_A": [["Ru", 2.95]], "Ru_at_the_top": {"neighbours_A": {"Al": [2.38, 2.38, 2.39, 2.39]}, "next_atom_beyond_those_A": 3.26, "Voronoi_volume_A3": 17.8, "Bader_charge_e": -1.59}, "top_over_its_two_ends_eV": {"r²SCAN": [2.26, 2.15]}, "top_over_the_lowest_form_eV": {"r²SCAN": 2.26}}], "lowest_route_in_any_direction": {"hops_in_a_repeat": 9, "repeat_A": 2.98, "highest_hop": 3, "migration_barrier_eV": {"r²SCAN": 2.26, "PBEsol": 2.33, "RPBE": 2.09}}}], "at_the_boundary": [{"defect": "Ag in place of Ru, with one Ru vacancy", "searched": {"PET-MAD": {"starts": 76, "forms": 64, "paths": 271}, "r²SCAN": {"forms": 17, "paths": 10, "further_tops_looked_at": 4}}, "forms": [{"form": "A", "Ag": {"height_A": 1.16, "neighbours_A": {"Al": [2.64, 2.7, 2.73, 2.73, 2.75, 2.75, 2.8], "Ru": [2.91, 2.91, 2.96, 2.96, 3.04]}, "next_atom_beyond_those_A": 3.49, "Voronoi_volume_A3": 16.7, "from_the_nearest_Ru_site_A": 0.09, "Bader_charge_e": -0.78}, "emptiest_Ru_site_before_it_was_emptied": {"height_A": 1.26, "neighbours_A": {"Ru": [2.51, 2.94, 2.94, 2.97, 2.97, 3.0], "Al": [2.57, 2.61, 2.61, 2.61, 2.64, 2.64, 2.65]}, "next_atom_beyond_those_A": 3.66, "Voronoi_volume_A3": 13.6}, "nearest_atom_to_that_site_now_A": 2.42, "Ag_to_that_A": 2.42, "over_the_lowest_form_eV": {"r²SCAN": 0.0}}, {"form": "B", "Ag": {"height_A": 1.34, "neighbours_A": {"Al": [2.62, 2.67, 2.68, 2.69, 2.72, 2.73, 2.77], "Ru": [2.68, 2.88, 2.88, 2.9, 2.93]}, "next_atom_beyond_those_A": 3.68, "Voronoi_volume_A3": 15.2, "from_the_nearest_Ru_site_A": 0.1, "Bader_charge_e": -0.95}, "emptiest_Ru_site_before_it_was_emptied": {"height_A": 0.0, "neighbours_A": {"Al": [2.56, 2.6, 2.63, 2.63, 2.68, 2.68, 2.68, 2.68], "Ru": [2.94, 2.94, 2.94, 2.94, 3.07, 3.07]}, "next_atom_beyond_those_A": 4.13, "Voronoi_volume_A3": 14.0}, "nearest_atom_to_that_site_now_A": 2.58, "Ag_to_that_A": 2.94, "over_the_lowest_form_eV": {"r²SCAN": 0.46}}, {"form": "C", "Ag": {"height_A": 0.01, "neighbours_A": {"Al": [2.65, 2.67, 2.7, 2.7, 2.73, 2.75, 2.76, 2.77], "Ru": [2.93, 2.94, 2.96, 2.98, 3.03]}, "next_atom_beyond_those_A": 4.15, "Voronoi_volume_A3": 15.2, "from_the_nearest_Ru_site_A": 0.04, "Bader_charge_e": -1.06}, "emptiest_Ru_site_before_it_was_emptied": {"height_A": 1.26, "neighbours_A": {"Ru": [2.51, 2.94, 2.94, 2.97, 2.97, 3.0], "Al": [2.57, 2.61, 2.61, 2.61, 2.64, 2.64, 2.65]}, "next_atom_beyond_those_A": 3.66, "Voronoi_volume_A3": 13.6}, "nearest_atom_to_that_site_now_A": 2.46, "Ag_to_that_A": 2.96, "over_the_lowest_form_eV": {"r²SCAN": 0.47}}, {"form": "D", "Ag": {"height_A": 2.46, "neighbours_A": {"Al": [2.66, 2.67, 2.68, 2.7, 2.71, 2.72, 2.73, 2.73], "Ru": [2.9, 2.9, 2.96, 2.96, 2.98]}, "next_atom_beyond_those_A": 4.19, "Voronoi_volume_A3": 14.9, "from_the_nearest_Ru_site_A": 0.03, "Bader_charge_e": -1.09, "moment_muB": 0.0}, "emptiest_Ru_site_before_it_was_emptied": {"height_A": 0.0, "neighbours_A": {"Al": [2.56, 2.6, 2.63, 2.63, 2.68, 2.68, 2.68, 2.68], "Ru": [2.94, 2.94, 2.94, 2.94, 3.07, 3.07]}, "next_atom_beyond_those_A": 4.13, "Voronoi_volume_A3": 14.0}, "nearest_atom_to_that_site_now_A": 2.56, "Ag_to_that_A": 3.05, "over_the_lowest_form_eV": {"r²SCAN": 0.73}}, {"form": "E", "Ag": {"height_A": 0.03, "neighbours_A": {"Al": [2.65, 2.68, 2.7, 2.73, 2.74, 2.74, 2.78, 2.79], "Ru": [2.91, 2.91, 2.97, 2.97, 2.98]}, "next_atom_beyond_those_A": 4.15, "Voronoi_volume_A3": 15.1, "from_the_nearest_Ru_site_A": 0.04, "Bader_charge_e": -1.12}, "emptiest_Ru_site_before_it_was_emptied": {"height_A": 2.46, "neighbours_A": {"Al": [2.54, 2.54, 2.56, 2.58, 2.59, 2.6, 2.6, 2.62], "Ru": [2.97, 2.97, 2.99, 3.04, 3.04, 3.07]}, "next_atom_beyond_those_A": 4.13, "Voronoi_volume_A3": 13.3}, "nearest_atom_to_that_site_now_A": 2.55, "Ag_to_that_A": 3.07, "over_the_lowest_form_eV": {"r²SCAN": 0.91}}, {"form": "F", "Ag": {"height_A": 0.01, "neighbours_A": {"Al": [2.66, 2.67, 2.7, 2.71, 2.76, 2.76, 2.78, 2.78], "Ru": [2.94, 2.94, 2.97, 2.97, 3.02, 3.02]}, "next_atom_beyond_those_A": 4.14, "Voronoi_volume_A3": 14.9, "from_the_nearest_Ru_site_A": 0.02, "Bader_charge_e": -0.96}, "emptiest_Ru_site_before_it_was_emptied": {"height_A": 2.46, "neighbours_A": {"Al": [2.54, 2.54, 2.56, 2.58, 2.59, 2.6, 2.6, 2.62], "Ru": [2.97, 2.97, 2.99, 3.04, 3.04, 3.07]}, "next_atom_beyond_those_A": 4.13, "Voronoi_volume_A3": 13.3}, "nearest_atom_to_that_site_now_A": 2.48, "Ag_to_that_A": 4.15, "over_the_lowest_form_eV": {"r²SCAN": 0.95}}, {"form": "G", "Ag": {"height_A": 2.47, "neighbours_A": {"Al": [2.66, 2.66, 2.66, 2.68, 2.71, 2.71, 2.71, 2.73], "Ru": [2.91, 2.93, 2.93, 2.98, 2.99, 3.0]}, "next_atom_beyond_those_A": 4.18, "Voronoi_volume_A3": 14.4, "from_the_nearest_Ru_site_A": 0.03, "Bader_charge_e": -1.0, "moment_muB": -0.0}, "emptiest_Ru_site_before_it_was_emptied": {"height_A": 3.74, "neighbours_A": {"Al": [2.53, 2.57, 2.57, 2.57, 2.57, 2.58, 2.58, 2.59], "Ru": [2.96, 2.96, 2.98, 3.0, 3.04, 3.04]}, "next_atom_beyond_those_A": 4.19, "Voronoi_volume_A3": 13.2}, "nearest_atom_to_that_site_now_A": 2.49, "Ag_to_that_A": 4.2, "over_the_lowest_form_eV": {"r²SCAN": 1.09}}, {"form": "H", "Ag": {"height_A": 2.46, "neighbours_A": {"Al": [2.65, 2.67, 2.68, 2.69, 2.69, 2.71, 2.71, 2.73], "Ru": [2.91, 2.95, 2.98, 2.98, 2.99, 3.02]}, "next_atom_beyond_those_A": 4.15, "Voronoi_volume_A3": 14.5, "from_the_nearest_Ru_site_A": 0.01, "Bader_charge_e": -0.99, "moment_muB": 0.0}, "emptiest_Ru_site_before_it_was_emptied": {"height_A": 2.46, "neighbours_A": {"Al": [2.54, 2.54, 2.56, 2.58, 2.59, 2.6, 2.6, 2.62], "Ru": [2.97, 2.97, 2.99, 3.04, 3.04, 3.07]}, "next_atom_beyond_those_A": 4.13, "Voronoi_volume_A3": 13.3}, "nearest_atom_to_that_site_now_A": 2.39, "Ag_to_that_A": 4.21, "over_the_lowest_form_eV": {"r²SCAN": 1.25}}], "main_hops": [{"hop": 1, "between_forms": ["B", "C"], "atoms_that_move_A": [["Ag", 2.96]], "Ag_at_the_top": {"height_A": 0.74, "neighbours_A": {"Al": [2.41, 2.41, 2.53, 2.81], "Ru": [2.64]}, "next_atom_beyond_those_A": 3.2, "Voronoi_volume_A3": 18.6, "Bader_charge_e": -0.84}, "top_over_its_two_ends_eV": {"r²SCAN": [1.32, 1.31]}, "top_over_the_lowest_form_eV": {"r²SCAN": 1.78}}, {"hop": 2, "between_forms": ["F", "C"], "atoms_that_move_A": [["Ru", 2.96]], "Ru_at_the_top": {"height_A": 1.82, "neighbours_A": {"Al": [2.4, 2.4, 2.41, 2.41]}, "next_atom_beyond_those_A": 3.25, "Voronoi_volume_A3": 17.7, "Bader_charge_e": -1.56, "moment_muB": 0.01}, "top_over_its_two_ends_eV": {"r²SCAN": [1.59, 2.06]}, "top_over_the_lowest_form_eV": {"r²SCAN": 2.53}}, {"hop": 3, "between_forms": ["D", "E"], "atoms_that_move_A": [["Ag", 3.06]], "Ag_at_the_top": {"height_A": 1.17, "neighbours_A": {"Al": [2.44, 2.46, 2.46, 2.46]}, "next_atom_beyond_those_A": 3.24, "Voronoi_volume_A3": 19.0, "Bader_charge_e": -1.01, "moment_muB": 0.0}, "top_over_its_two_ends_eV": {"r²SCAN": [1.89, 1.72]}, "top_over_the_lowest_form_eV": {"r²SCAN": 2.62}}, {"hop": 4, "between_forms": ["G", "H"], "atoms_that_move_A": [["Ru", 3.0]], "Ru_at_the_top": {"height_A": 3.12, "neighbours_A": {"Al": [2.38, 2.39, 2.39, 2.39]}, "next_atom_beyond_those_A": 3.26, "Voronoi_volume_A3": 17.5, "Bader_charge_e": -1.53}, "top_over_its_two_ends_eV": {"r²SCAN": [2.34, 2.19]}, "top_over_the_lowest_form_eV": {"r²SCAN": 3.43}}], "lowest_route_along_[1-10]": {"hops_in_a_repeat": 6, "repeat_A": {"[1-10]": 4.22, "[11-1]": 0.0}, "highest_hop": 2, "migration_barrier_eV": {"r²SCAN": 2.53, "PBEsol": 2.57, "RPBE": 2.36}}, "lowest_route_along_[11-1]": {"hops_in_a_repeat": 14, "repeat_A": {"[1-10]": 0.0, "[11-1]": 5.17}, "highest_hop": 4, "migration_barrier_eV": {"r²SCAN": 3.43, "PBEsol": 3.43, "RPBE": 3.2}}}], "result": {"in the perfect crystal": {"migration_barrier_eV": {"r²SCAN": 2.26, "PBEsol": 2.33, "RPBE": 2.09}}, "along [1-10]": {"migration_barrier_eV": {"r²SCAN": 2.53, "PBEsol": 2.57, "RPBE": 2.36}}, "along [11-1]": {"migration_barrier_eV": {"r²SCAN": 3.43, "PBEsol": 3.43, "RPBE": 3.2}}, "segregation_energy_eV_negative_if_bound": {"r²SCAN": -0.52, "PBEsol": -0.57, "RPBE": -0.55}, "easiest_top_over_the_lowest_state_in_the_perfect_crystal_eV": {"r²SCAN": 2.02, "PBEsol": 2.0, "RPBE": 1.81}, "easiest_direction_less_the_perfect_crystal_eV": {"r²SCAN": 0.27, "PBEsol": 0.24, "RPBE": 0.27}, "agreement": "The methods agree on the sign. In r²SCAN, PBEsol and RPBE the migration barrier is higher along the boundary. They span 0.03 eV, or 11% of the largest.", "with_the_segregation_energy_counted": {"about": "That difference plus the segregation energy is the change in the activation energy of the flux that this defect carries, while it's dilute and in equilibrium with the perfect crystal. A strongly bound one soon fills its sites, and then gains less. Another defect may carry more.", "easiest_direction_less_the_perfect_crystal_eV": {"r²SCAN": -0.25, "PBEsol": -0.33, "RPBE": -0.28}, "agreement": "The methods agree on the sign. In r²SCAN, PBEsol and RPBE that flux has a lower activation energy along the boundary. They span 0.08 eV, or 24% of the largest."}, "log10_rates": {"about": "The common logarithm of (kT/h) exp(−E/kT), per second, with that migration barrier as E. The prefactor is assumed, and entropies and correlation are left out, so it may be off by a few powers of ten. It's for a defect that is already there.", "at_100_C": {"easiest direction": {"r²SCAN": -21.3, "PBEsol": -21.8, "RPBE": -19.0, "spread": 2.8}, "perfect crystal": {"r²SCAN": -17.6, "PBEsol": -18.6, "RPBE": -15.3, "spread": 3.3}}, "at_400_C": {"easiest direction": {"r²SCAN": -5.8, "PBEsol": -6.1, "RPBE": -4.5, "spread": 1.6}, "perfect crystal": {"r²SCAN": -3.8, "PBEsol": -4.3, "RPBE": -2.5, "spread": 1.8}}}}, "structures": {"of": "Ag in place of Ru, with one Ru vacancy, at the boundary, relaxed in r²SCAN", "cell_A": [[8.4373, 5.1668, 0.0], [-8.4373, 5.1668, 0.0], [0.0, 0.0, 27.0687]], "boundary_at_z_A": 13.53, "symbols": "Al Al Al Al Al Al Al Al Al Al Al Al Ru Ru Ru Ru Ru Ru Ru Ru Ru Ru Ru Ru Al Al Al Al Al Al Al Al Al Al Al Al Al Al Al Al Al Al Al Al Al Al Al Al Al Al Al Al Al Al Al Al Al Al Al Al Al Al Al Al Al Al Al Al Al Al Al Al Al Al Al Al Al Al Al Al Al Al Al Al Al Al Al Al Al Al Al Al Al Al Al Al Al Al Al Al Ru Ru Ru Ru Ru Ru Ru Ru Ru Ru Ru Ru Ru Ru Ru Ru Ru Ru Ru Ru Ru Ru Ru Ru Ru Ru Ru Ru Ru Ru Ru Ru Ru Ru Ru Ru Ru Ru Ru Ru Ru Ru Ru Ru Ru Ru Ru Ru Ru Ru Ru Ru Ru Ru Ru Ru Ru Ru Ru Ru Ru Ru Ru Ru Ru Ru Ru Ru Ru Ru Ru Ru Ru Ru Ag", "lowest_form_A": [[-3.16, 6.12, 0.0], [-1.06, 7.74, 1.36], [-1.06, 7.74, 25.71], [1.06, 0.95, 0.0], [3.16, 2.57, 1.36], [3.16, 2.57, 25.71], [1.06, 6.12, 0.0], [3.16, 7.74, 1.36], [3.16, 7.74, 25.71], [5.27, 6.12, 0.0], [7.38, 7.74, 1.36], [7.38, 7.74, 25.71], [-3.16, 8.68, 0.0], [-1.06, 10.3, 1.26], [-1.06, 10.3, 25.81], [1.06, 3.52, 0.0], [3.16, 5.14, 1.26], [3.16, 5.14, 25.81], [1.06, 8.68, 0.0], [3.16, 10.3, 1.26], [3.16, 10.3, 25.81], [5.27, 8.68, 0.0], [7.38, 10.3, 1.26], [7.38, 10.3, 25.81], [-3.16, 9.44, 2.52], [-1.06, 6.05, 3.75], [-3.16, 7.75, 4.92], [-1.06, 9.5, 6.17], [-3.16, 6.03, 7.37], [-1.05, 7.79, 8.61], [-3.16, 9.48, 9.79], [-0.97, 6.12, 10.97], [-3.16, 7.85, 12.2], [-1.05, 9.4, 13.54], [-3.16, 7.64, 14.88], [-1.05, 6.04, 16.04], [-3.16, 9.44, 17.28], [-1.05, 7.75, 18.45], [-3.16, 5.99, 19.71], [-1.06, 9.47, 20.9], [-3.16, 7.73, 22.15], [-1.06, 6.03, 23.32], [-3.16, 9.43, 24.55], [1.05, 4.27, 2.52], [3.16, 0.88, 3.74], [1.05, 2.58, 4.92], [3.16, 4.34, 6.17], [1.05, 0.87, 7.36], [3.16, 2.62, 8.61], [1.05, 4.34, 9.79], [3.08, 0.96, 10.97], [1.05, 2.63, 12.17], [3.16, 4.24, 13.54], [1.07, 2.58, 14.9], [3.16, 0.87, 16.04], [1.07, 4.28, 17.28], [3.16, 2.58, 18.45], [1.06, 0.83, 19.7], [3.16, 4.31, 20.9], [1.05, 2.56, 22.15], [3.16, 0.87, 23.32], [1.05, 4.26, 24.55], [1.05, 9.44, 2.52], [3.16, 6.05, 3.75], [1.05, 7.75, 4.92], [3.16, 9.51, 6.17], [1.05, 6.03, 7.36], [3.18, 7.8, 8.61], [1.06, 9.5, 9.79], [3.18, 6.1, 11.02], [1.06, 7.8, 12.17], [3.04, 9.38, 13.58], [1.04, 7.74, 14.9], [3.18, 6.03, 16.05], [1.04, 9.45, 17.28], [3.17, 7.75, 18.46], [1.05, 6.0, 19.7], [3.16, 9.48, 20.89], [1.05, 7.72, 22.15], [3.16, 6.03, 23.32], [1.05, 9.43, 24.55], [5.27, 9.44, 2.52], [7.38, 6.05, 3.75], [5.27, 7.74, 4.91], [7.38, 9.51, 6.17], [5.27, 6.03, 7.36], [7.37, 7.8, 8.61], [5.27, 9.46, 9.73], [7.37, 6.1, 11.02], [5.27, 7.7, 12.18], [7.5, 9.38, 13.58], [5.27, 7.7, 14.91], [7.37, 6.03, 16.05], [5.27, 9.43, 17.27], [7.38, 7.75, 18.46], [5.27, 6.0, 19.7], [7.38, 9.48, 20.89], [5.27, 7.72, 22.15], [7.38, 6.03, 23.32], [5.27, 9.43, 24.55], [-3.16, 6.85, 2.46], [-1.05, 8.63, 3.74], [-3.16, 10.33, 4.93], [-1.06, 6.92, 6.17], [-3.16, 8.61, 7.37], [-1.06, 5.2, 8.6], [-3.16, 6.89, 9.83], [-1.06, 8.68, 11.07], [-1.02, 6.82, 13.52], [-1.08, 8.61, 15.98], [-3.16, 6.85, 17.27], [-1.06, 5.16, 18.44], [-3.17, 8.58, 19.7], [-1.06, 6.89, 20.9], [-3.17, 10.31, 22.14], [-1.05, 8.61, 23.33], [-3.17, 6.84, 24.61], [1.05, 1.68, 2.46], [3.16, 3.46, 3.74], [1.06, 5.17, 4.93], [3.16, 1.75, 6.17], [1.05, 3.45, 7.37], [3.16, 0.04, 8.6], [1.02, 1.76, 9.78], [3.16, 3.51, 11.07], [1.03, 0.07, 12.27], [3.13, 1.65, 13.52], [1.03, 0.02, 14.82], [3.19, 3.45, 15.98], [1.05, 1.7, 17.28], [3.17, -0.01, 18.44], [1.05, 3.41, 19.7], [3.16, 1.72, 20.9], [1.05, 5.15, 22.14], [3.16, 3.44, 23.33], [1.05, 1.67, 24.61], [1.05, 6.85, 2.46], [3.16, 8.63, 3.74], [1.05, 10.34, 4.93], [3.16, 6.92, 6.17], [1.06, 8.62, 7.36], [3.16, 5.2, 8.6], [1.09, 6.93, 9.78], [3.19, 8.7, 11.11], [1.08, 5.23, 12.27], [3.17, 6.85, 13.54], [1.08, 5.19, 14.82], [3.16, 8.63, 16.0], [1.06, 6.87, 17.28], [3.17, 5.16, 18.47], [1.05, 8.58, 19.7], [3.16, 6.89, 20.9], [1.05, 10.32, 22.14], [3.16, 8.61, 23.33], [1.05, 6.84, 24.61], [5.27, 6.85, 2.45], [7.38, 8.63, 3.74], [5.27, 10.34, 4.93], [7.38, 6.92, 6.17], [5.27, 8.61, 7.34], [7.38, 5.2, 8.6], [5.27, 6.9, 9.79], [7.36, 8.7, 11.11], [5.27, 5.21, 12.28], [7.37, 6.85, 13.54], [5.27, 5.14, 14.8], [7.39, 8.63, 16.0], [5.27, 6.87, 17.27], [7.38, 5.16, 18.47], [5.27, 8.58, 19.71], [7.38, 6.89, 20.9], [5.27, 10.31, 22.14], [7.38, 8.61, 23.33], [5.27, 6.84, 24.61], [-3.16, 5.22, 12.37]], "top_of_the_easiest_route_A": [[-3.16, 6.12, 0.0], [-1.06, 7.74, 1.36], [-1.06, 7.74, 25.71], [1.06, 0.95, 0.0], [3.16, 2.57, 1.36], [3.16, 2.57, 25.71], [1.06, 6.12, 0.0], [3.16, 7.74, 1.36], [3.16, 7.74, 25.71], [5.27, 6.12, 0.0], [7.38, 7.74, 1.36], [7.38, 7.74, 25.71], [-3.16, 8.68, 0.0], [-1.06, 10.3, 1.26], [-1.06, 10.3, 25.81], [1.06, 3.52, 0.0], [3.16, 5.14, 1.26], [3.16, 5.14, 25.81], [1.06, 8.68, 0.0], [3.16, 10.3, 1.26], [3.16, 10.3, 25.81], [5.27, 8.68, 0.0], [7.38, 10.3, 1.26], [7.38, 10.3, 25.81], [-3.16, 9.43, 2.52], [-1.06, 6.04, 3.75], [-3.16, 7.73, 4.92], [-1.05, 9.49, 6.18], [-3.17, 6.02, 7.34], [-1.04, 7.79, 8.6], [-3.18, 9.44, 9.76], [-0.91, 6.24, 10.89], [-3.24, 7.56, 12.16], [-1.02, 9.54, 13.57], [-3.25, 7.81, 14.91], [-1.06, 6.02, 16.12], [-3.17, 9.48, 17.26], [-1.06, 7.77, 18.46], [-3.17, 6.03, 19.7], [-1.06, 9.49, 20.9], [-3.16, 7.74, 22.15], [-1.06, 6.04, 23.33], [-3.16, 9.44, 24.56], [1.06, 4.26, 2.52], [3.16, 0.87, 3.74], [1.05, 2.57, 4.93], [3.16, 4.32, 6.18], [1.02, 0.85, 7.32], [3.19, 2.62, 8.61], [1.05, 4.33, 9.81], [3.18, 0.86, 11.0], [0.92, 2.68, 12.12], [3.12, 4.24, 13.53], [1.06, 2.6, 14.9], [3.19, 0.91, 16.05], [1.05, 4.3, 17.32], [3.17, 2.6, 18.46], [1.05, 0.85, 19.71], [3.17, 4.33, 20.91], [1.05, 2.57, 22.16], [3.16, 0.88, 23.33], [1.06, 4.27, 24.56], [1.05, 9.43, 2.51], [3.16, 6.04, 3.74], [1.05, 7.73, 4.92], [3.16, 9.49, 6.15], [1.05, 6.01, 7.36], [3.19, 7.78, 8.57], [1.06, 9.47, 9.8], [3.15, 6.02, 11.04], [1.14, 7.84, 12.13], [3.24, 9.41, 13.5], [1.12, 7.81, 14.95], [3.19, 6.1, 16.09], [1.06, 9.47, 17.28], [3.17, 7.77, 18.46], [1.06, 6.02, 19.72], [3.16, 9.49, 20.9], [1.06, 7.74, 22.15], [3.16, 6.04, 23.33], [1.05, 9.43, 24.55], [5.27, 9.43, 2.51], [7.37, 6.04, 3.74], [5.26, 7.73, 4.89], [7.4, 9.49, 6.17], [5.28, 6.01, 7.38], [7.35, 7.77, 8.59], [5.17, 9.47, 9.59], [7.36, 6.11, 11.04], [5.14, 7.48, 12.3], [7.54, 9.38, 13.78], [5.28, 7.81, 14.92], [7.39, 6.04, 16.03], [5.28, 9.51, 17.22], [7.4, 7.75, 18.5], [5.28, 6.02, 19.71], [7.38, 9.48, 20.92], [5.28, 7.74, 22.14], [7.38, 6.04, 23.33], [5.27, 9.44, 24.55], [-3.16, 6.84, 2.45], [-1.05, 8.62, 3.74], [-3.17, 10.32, 4.94], [-1.05, 6.9, 6.17], [-3.16, 8.6, 7.36], [-1.07, 5.18, 8.62], [-3.13, 6.84, 9.81], [-1.08, 8.69, 11.12], [-2.12, 4.34, 11.72], [-3.13, 5.25, 14.68], [-1.06, 8.62, 15.97], [-3.16, 6.9, 17.27], [-1.06, 5.17, 18.5], [-3.16, 8.61, 19.7], [-1.05, 6.91, 20.91], [-3.16, 10.33, 22.14], [-1.06, 8.62, 23.33], [-3.16, 6.85, 24.61], [1.05, 1.68, 2.46], [3.16, 3.45, 3.74], [1.06, 5.16, 4.93], [3.16, 1.74, 6.16], [1.05, 3.43, 7.4], [3.12, 0.04, 8.57], [1.06, 1.72, 9.76], [3.13, 3.44, 11.09], [1.07, 0.1, 12.26], [3.09, 1.68, 13.53], [1.09, 0.04, 14.8], [3.14, 3.51, 16.02], [1.06, 1.72, 17.28], [3.17, 0.01, 18.47], [1.06, 3.44, 19.72], [3.16, 1.74, 20.91], [1.06, 5.16, 22.14], [3.16, 3.45, 23.34], [1.05, 1.68, 24.62], [1.05, 6.84, 2.46], [3.16, 8.62, 3.73], [1.05, 10.33, 4.91], [3.16, 6.9, 6.16], [1.06, 8.61, 7.36], [3.17, 5.18, 8.6], [1.12, 6.92, 9.77], [3.25, 8.65, 11.06], [1.0, 5.21, 12.26], [3.08, 6.82, 13.56], [1.1, 5.23, 14.89], [3.18, 8.68, 16.0], [1.05, 6.9, 17.3], [3.17, 5.18, 18.48], [1.06, 8.6, 19.71], [3.17, 6.91, 20.9], [1.05, 10.33, 22.14], [3.17, 8.62, 23.33], [1.05, 6.85, 24.62], [5.27, 6.84, 2.45], [7.38, 8.62, 3.74], [5.27, 10.33, 4.92], [7.37, 6.9, 6.16], [5.28, 8.59, 7.31], [7.39, 5.2, 8.63], [5.27, 6.92, 9.84], [5.27, 5.03, 12.25], [7.37, 6.91, 13.54], [5.25, 5.23, 14.78], [7.4, 8.62, 16.08], [5.29, 6.9, 17.29], [7.38, 5.17, 18.46], [5.27, 8.62, 19.69], [7.38, 6.9, 20.91], [5.27, 10.33, 22.14], [7.38, 8.62, 23.34], [5.27, 6.85, 24.61], [-1.03, 6.84, 13.51]]}, "notes_on_the_results": {"doubts": ["For Ag in place of Ru, with one Ru vacancy, at the boundary: in this narrow cell it can travel through its periodic image, by a closed row of displaced atoms or by leaving a part of itself behind, which is no lone defect's route. Such forms, and the hops whose proposed paths do so, were set aside. "]}, "run_times": ["search for forms and paths on the learned potential PET-MAD, 2 runs (175 atoms): 636 to 1,603 s each on 16 vCPUs (AMD EPYC, Intel Xeon).", "r²SCAN relaxations of forms, paths and saddles in the DFT code, 12 runs (175 atoms): 20 to 88 s each on one H100.", "force constants on the learned potential PET-MAD, from which DFT's optimiser starts, 10 runs (175 atoms): 38 to 222 s each on 8 vCPUs (AMD EPYC, Intel Xeon).", "search for forms and paths on the learned potential PET-MAD, 13 runs (127 to 175 atoms): 2 to 410 s each on 8 vCPUs (AMD EPYC, Intel Xeon).", "r²SCAN single point, with a search for lower electronic states, in the DFT code, 21 runs (127 to 432 atoms): 33 to 208 s each on one H100.", "PBEsol stresses of the perfect crystal, for its lattice, in the DFT code (2 atoms): 5 s on 16 vCPUs (AMD EPYC).", "PBEsol single point, with a search for lower electronic states, in the DFT code, 6 runs (127 to 176 atoms): 19 to 38 s each on one H100.", "RPBE stresses of the perfect crystal, for its lattice, in the DFT code (2 atoms): 5 s on 16 vCPUs (AMD EPYC).", "RPBE single point, with a search for lower electronic states, in the DFT code, 5 runs (127 to 175 atoms): 22 to 31 s each on one H100.", "r²SCAN single point, with a search for lower electronic states, in the DFT code, 2 runs (128 to 176 atoms): 28 to 91 s each on one H200.", "RPBE single point, with a search for lower electronic states, in the DFT code, 2 runs (128 to 176 atoms): 17 to 20 s each on one H200.", "r²SCAN relaxations of forms, paths and saddles in the DFT code, 9 runs (127 atoms): 195 to 668 s each on 8 vCPUs (AMD EPYC 9755).", "PBEsol single point, with a search for lower electronic states, in the DFT code (128 atoms): 17 s on one H200.", "r²SCAN relaxation (127 atoms): 142 s on 8 vCPUs (AMD EPYC 9755).", "r²SCAN relaxation (431 atoms): 25 s on one H100."]}